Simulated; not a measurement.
{"formula": "Cs2LiMo3F12", "space_group": "R-3m", "property": "orbital make-up of the electronic states", "method": {"name": "r²SCAN+U (U = 2.7 eV on Mo), with Löwdin's projections of the states", "program": "our DFT code", "known_error": "In our tests on eleven compounds of Cr to Ni, VASP's U, which acts on other orbitals than our DFT code's, gave the d states 1 to 9 points more of the valence edge, in one made the lowest empty state another band's, and moved the d states' centre up by up to 0.4 eV and the anion's p down by up to 0.6 in the five where those were compared, while another choice of orbitals often changes a share by 10 to 60% of itself."}, "notes": ["Our DFT code projects the states on free atoms' orbitals, made orthogonal by Löwdin's method, and our own script averages over energy, so counts and shares are approximate.", "A shell's centre is the mean energy of the middle 80% of its filled states, over all its element's atoms, and its marks are the means around their 10% and 90% points. Its count includes its share of the bonds, so a formally empty shell has one too.", "What a shell has below the lowest energy that is counted, as in the 2s bands of N, O and F, is left out, so its count can be short.", "Energies are from the valence-band top, and states are counted down to −12 eV, or −17 for Cs 5p. A shell may have gaps between its marks, so its centre is a mean and needn't be a level. Weight in a distant band can pull a mark far out, and the centre too.", "The U lowers the filled states of the shell that it acts on and raises the empty ones, so these figures depend on its size.", "The shares of the highest filled and the lowest empty state are means over any states that are degenerate with them. Those within 0.3 eV can differ, since a flatter band nearby can outweigh that state.", "The rest of the states lies in shells that aren't named, such as most elements' outer s, or in no orbital, as between the atoms. At the lowest empty state it is so large that the named shells are a poor description. Most metals' empty p shells aren't projected on, so their neighbours' counts and shares take in part of that weight.", "The empty d shell of Cs isn't projected on, so the other atoms' shares take in part of that weight.", "These states are calculated without spin–orbit coupling, which would split Cs 5p.", "The remaining notes are on the crystal's structure and ground state.", "The gap in r²SCAN+U may be too narrow, but a U on Mo or W can also open a gap in a crystal that is really a metal.", "r²SCAN+U can choose the wrong magnetic order, or give one to a crystal that really has none."], "caution": "The crystal's structure or ground state is in some doubt; see the notes after the results.", "values": {"filled_shells": {"Cs 5p": {"electrons_per_atom": 6.0, "centre_eV": -7.53, "lower_mark_eV": -7.7, "upper_mark_eV": -6.8}, "Mo 4d": {"electrons_per_atom": 3.9, "centre_eV": -2.79, "lower_mark_eV": -6.7, "upper_mark_eV": -0.2}, "F 2p": {"electrons_per_atom": 5.7, "centre_eV": -4.53, "lower_mark_eV": -6.5, "upper_mark_eV": -2.8}}, "shares_within_0.3_eV_of_the_valence_band_top_percent": {"Mo 4d": 63, "F 2p": 34, "the rest": 3}, "shares_within_0.3_eV_of_the_conduction_band_bottom_percent": {"Mo 4d": 72, "F 2p": 10, "the rest": 18}, "shares_of_the_highest_filled_state_percent": {"Mo 4d": 63, "F 2p": 33, "the rest": 4}, "shares_of_the_lowest_empty_state_percent": {"Mo 4d": 23, "F 2p": 3, "the rest": 74}, "other_spins_edge_below_the_valence_band_top_eV": 2.68, "other_spins_edge_above_the_conduction_band_bottom_eV": 0.02, "top_and_bottom_have_opposite_spins": false}, "structure": {"cell": {"a": 7.594, "c": 18.518}, "sites": [["Cs", "6c", 0, 0, 0.3604], ["Li", "3a", 0, 0, 0], ["Mo", "9d", 0.5, 0, 0.5], ["F", "18h", 0.1293, 0.8707, 0.939], ["F", "18h", 0.1337, 0.8663, 0.1957]], "relaxed_in": "r²SCAN+U (U = 2.7 eV on Mo)", "starting_structure": "a calculated one from the Alexandria database"}, "ground_state": {"method": "r²SCAN+U", "program": "our DFT code", "energy_above_hull_meV_per_atom": 10, "magnetic_order": "ferromagnetic", "kind_of_order_is_decided_in_this_method": false}, "notes_on_the_results": {"notes": ["The highest energy at which Cs 5p holds most of the states is −7.30 eV, with no empty range between that and the next filled states.", "The remaining notes are on the crystal's structure and ground state.", "The magnetic order is undecided, since the lowest states are too close to rank with confidence."]}, "run_times": {"this_property": ["Our DFT code, r²SCAN+U single point with density of states (18 atoms, 4×4×4 k-mesh, 9×9×9 k-mesh for the density of states, spin-polarised): 52 s on 16 vCPUs (Intel Xeon)."]}}